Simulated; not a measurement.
{"material": "Cu(001) on Al₂O₃(11−20) (corundum structure)", "family": "metal films on oxides and halides", "design": {"metal": "Cu(001)", "substrate": "Al2O3(11-20)"}, "interface": "Cu(001) on Al₂O₃(11−20) (corundum structure)", "metal_structure": "fcc", "model": "A clean film on a clean face, at 0 K. It is strained to a common cell with at least six of its atoms to a layer, and never to a smaller one or a multiple of that, even where the two lattices match, so it usually meets the face at many different sites. The work of adhesion is the work to part them, or twice the metal's surface energy if that is less. The contact angle follows from it by the Young–Dupré equation.", "method": "r²SCAN+rVV10 with PAW at 450 eV, in the DFT code. The learned potential PET-MAD searched for the face's reconstruction and the film's placing, and DFT relaxed the lowest that it found, with the ceramic's lower half held and the film's outer layers rigid. There is no dipole correction. Each material's crystal and surface energy, and an insulator's band edges, were calculated once beforehand, and aren't among this design's timed runs.", "check_against_measurements": {"summary": "The work of adhesion was compared with published wetting, mostly read at second hand (Harding 1970, Ogino 1973, Li 1992, Gladkikh 2015, and others). Nearly all is of liquid drops, whose works were divided by 0.78, the median ratio of the liquids' measured tensions to the calculated surface energies. On 46 pairs, changes were 0.73 J/m² off, against 0.84 for predicting none, but changes of substrate alone were no better than predicting none, and Fe, Co and Ni on silica came out about 1 J/m² too low. So the least change is supported only for a change of metal. A single contact angle, fitted to all pairs, does better, at 0.60. Pairs that reacted in the laboratory were left out, though some are allowed here, such as Ti on MgO. The angle was not scored, and the height and the barrier are unchecked. Three pairs that were found later, on Y₂O₃ and BaTiO₃, were missed by 0.4 to 0.6 J/m², and leave those figures nearly as they are. Only 16 of the listed crystals were compared, so the rest are unchecked, as are films of Sb, Bi and compounds.", "properties": {"work of adhesion": {"bar": "missed, with an error in a change of 0.73 J/m² where at most 0.45 was allowed, and 73% of signs right where 80% were needed", "least_change_taken_as_resolved": "0.8 J/m²"}}, "failed": {"a work of adhesion's change between two substrates": "an error in a change of 0.68 J/m², against a bar of 0.45 and 0.60 for predicting no change"}}, "work_of_adhesion_J_per_m2": 1.21, "work_to_part_J_per_m2": 1.21, "work_to_part_before_sides_relax_J_per_m2": 1.79, "work_to_part_by_PET_MAD_J_per_m2": 0.83, "contact_angle_degrees": 114, "metal_surface_energy_J_per_m2": 2.02, "ceramic_surface_energy_mean_of_both_faces_J_per_m2": 2.51, "first_layer_above_highest_ceramic_atom_angstrom": 1.72, "first_layer_to_nearest_ceramic_atom": {"Cu–O": {"least_angstrom": 2.06, "mean_angstrom": 2.34}, "Cu–Al": {"least_angstrom": 2.58, "mean_angstrom": 2.86}}, "area_angstrom2": 71.2, "film_principal_strains": [0.0386, -0.0174], "angle_as_laid_between_film_shortest_in_plane_bond_and_face_shortest_repeat_degrees": 14.8, "k_mesh": [3, 3, 1], "electron_barrier_with_HSE06_edges_eV": 3.27, "ceramic_HSE06_gap_on_its_mesh_eV": 8.16, "barrier_range_over_the_middle_atoms_eV": 0.31, "barrier_definition": "The bulk's HSE06 conduction edge, lined up on the electrostatic potential at the slab's middle atoms, less the slab's r²SCAN+rVV10 Fermi level. The range is the span of those atoms' line-ups. That span is between single sites of a thin, relaxed slab, and isn't the mean's error. In 101 test designs the innermost atoms alone moved the mean by at most about 0.25 eV.", "bulk_HSE06_and_r2SCAN_edges_seconds_on_16_CPUs": 27, "structure_relaxed_by_PET_MAD": {"cell_angstrom": [[-6.465, 5.094, 0.0], [-7.506, -5.094, 0.0], [0.0, 0.0, 27.094]], "elements": ["O", "O", "O", "O", "O", "O", "Al", "Al", "Al", "Al", "Al", "Al", "Al", "Al", "O", "O", "O", "O", "O", "O", "O", "O", "O", "O", "O", "O", "Al", "Al", "Al", "Al", "Al", "Al", "Al", "Al", "O", "O", "O", "O", "O", "O", "O", "O", "O", "O", "O", "O", "Al", "Al", "Al", "Al", "Al", "Al", "Al", "Al", "O", "O", "O", "O", "O", "O", "O", "O", "O", "O", "O", "O", "Al", "Al", "Al", "Al", "Al", "Al", "Al", "Al", "O", "O", "O", "O", "O", "O", "Cu", "Cu", "Cu", "Cu", "Cu", "Cu", "Cu", "Cu", "Cu", "Cu", "Cu", "Cu", "Cu", "Cu", "Cu", "Cu", "Cu", "Cu", "Cu", "Cu", "Cu", "Cu", "Cu", "Cu", "Cu", "Cu", "Cu", "Cu", "Cu", "Cu", "Cu", "Cu", "Cu", "Cu", "Cu", "Cu", "Cu", "Cu", "Cu", "Cu", "Cu", "Cu", "Cu", "Cu"], "positions_angstrom": [[-1.748, -0.003, 5.5], [-8.734, -0.003, 5.5], [-4.003, 1.808, 5.752], [-10.989, 1.808, 5.752], [-5.955, 3.285, 5.753], [-6.476, -1.809, 5.753], [-2.392, 1.327, 6.387], [-9.378, 1.327, 6.387], [-8.089, -1.332, 6.388], [-7.568, 3.762, 6.388], [-11.724, -1.608, 6.476], [-4.738, -1.608, 6.476], [-5.741, 1.606, 6.475], [-6.262, -3.488, 6.475], [-8.024, -3.317, 7.044], [-7.503, 1.777, 7.044], [-9.964, -1.778, 7.046], [-2.978, -1.778, 7.046], [-5.24, -0.0, 7.277], [-12.226, -0.0, 7.277], [-4.98, 2.546, 7.971], [-5.5, -2.548, 7.971], [-7.736, -0.761, 8.097], [-7.215, 4.333, 8.097], [-2.744, 0.761, 8.097], [-9.729, 0.761, 8.097], [-5.553, 4.073, 8.82], [-6.073, -1.021, 8.82], [-4.406, 1.021, 8.821], [-11.392, 1.021, 8.821], [-8.446, -4.03, 8.76], [-7.925, 1.064, 8.76], [-9.541, -1.064, 8.76], [-2.555, -1.064, 8.76], [-6.23, 0.78, 9.521], [-6.75, -4.314, 9.521], [-11.235, -0.78, 9.521], [-4.249, -0.78, 9.521], [-8.993, -2.547, 9.713], [-8.472, 2.547, 9.713], [-1.747, 0.0, 10.305], [-8.733, 0.0, 10.281], [-3.996, 1.755, 10.503], [-10.973, 1.776, 10.48], [-5.961, 3.34, 10.502], [-6.492, -1.776, 10.479], [-2.323, 1.476, 11.228], [-9.28, 1.512, 11.156], [-8.186, -1.511, 11.156], [-7.637, 3.618, 11.225], [-11.678, -1.503, 11.192], [-4.683, -1.501, 11.157], [-5.787, 1.504, 11.192], [-6.317, -3.592, 11.157], [-7.993, -3.348, 11.892], [-7.479, 1.816, 11.899], [-9.985, -1.814, 11.901], [-3.006, -1.744, 11.892], [-5.281, -0.01, 12.052], [-12.183, 0.011, 12.055], [-4.98, 2.548, 12.751], [-5.5, -2.545, 12.727], [-7.796, -0.812, 12.886], [-7.242, 4.302, 13.015], [-2.713, 0.794, 13.018], [-9.668, 0.817, 12.885], [-5.476, 3.966, 13.842], [-6.041, -0.935, 13.469], [-4.487, 1.138, 13.854], [-11.421, 0.94, 13.473], [-8.308, -4.025, 13.542], [-7.964, 1.245, 13.539], [-9.5, -1.242, 13.542], [-2.691, -1.063, 13.541], [-6.402, 0.725, 14.261], [-6.658, -4.392, 14.261], [-11.06, -0.719, 14.264], [-4.341, -0.696, 14.262], [-8.793, -2.589, 14.514], [-8.667, 2.594, 14.512], [-15.515, 1.203, 16.227], [-13.033, 0.298, 16.281], [-10.485, -0.621, 16.25], [-14.387, 3.463, 16.203], [-18.38, -0.274, 16.279], [-15.9, -1.189, 16.222], [-13.581, -2.085, 16.208], [-17.839, 2.11, 16.208], [-11.961, 2.562, 16.372], [-17.044, -3.438, 16.202], [-20.946, 0.644, 16.248], [-16.125, 2.835, 18.012], [-13.685, 1.889, 18.034], [-11.17, 0.94, 18.008], [-8.728, 0.014, 17.943], [-19.351, 1.376, 18.035], [-16.915, 0.469, 18.042], [-14.507, -0.443, 18.04], [-12.07, -1.35, 18.037], [-20.255, -0.911, 18.008], [-17.739, -1.862, 18.036], [-15.296, -2.811, 18.013], [-15.274, 1.172, 19.813], [-12.829, 0.246, 19.813], [-10.383, -0.68, 19.813], [-14.403, 3.488, 19.813], [-18.592, -0.217, 19.813], [-16.146, -1.143, 19.813], [-13.701, -2.069, 19.813], [-17.72, 2.098, 19.813], [-11.957, 2.562, 19.813], [-17.018, -3.459, 19.813], [-21.038, 0.709, 19.813], [-16.061, 2.793, 21.594], [-13.616, 1.867, 21.594], [-11.17, 0.941, 21.594], [-8.724, 0.015, 21.594], [-19.379, 1.404, 21.594], [-16.933, 0.478, 21.594], [-14.488, -0.448, 21.594], [-12.042, -1.375, 21.594], [-20.251, -0.912, 21.594], [-17.805, -1.838, 21.594], [-15.359, -2.764, 21.594]]}, "structure_relaxed_by_DFT": {"cell_angstrom": [[-6.465, 5.094, 0.0], [-7.506, -5.094, 0.0], [0.0, 0.0, 27.094]], "elements": ["O", "O", "O", "O", "O", "O", "Al", "Al", "Al", "Al", "Al", "Al", "Al", "Al", "O", "O", "O", "O", "O", "O", "O", "O", "O", "O", "O", "O", "Al", "Al", "Al", "Al", "Al", "Al", "Al", "Al", "O", "O", "O", "O", "O", "O", "O", "O", "O", "O", "O", "O", "Al", "Al", "Al", "Al", "Al", "Al", "Al", "Al", "O", "O", "O", "O", "O", "O", "O", "O", "O", "O", "O", "O", "Al", "Al", "Al", "Al", "Al", "Al", "Al", "Al", "O", "O", "O", "O", "O", "O", "Cu", "Cu", "Cu", "Cu", "Cu", "Cu", "Cu", "Cu", "Cu", "Cu", "Cu", "Cu", "Cu", "Cu", "Cu", "Cu", "Cu", "Cu", "Cu", "Cu", "Cu", "Cu", "Cu", "Cu", "Cu", "Cu", "Cu", "Cu", "Cu", "Cu", "Cu", "Cu", "Cu", "Cu", "Cu", "Cu", "Cu", "Cu", "Cu", "Cu", "Cu", "Cu", "Cu", "Cu"], "positions_angstrom": [[-1.748, -0.003, 5.5], [-8.734, -0.003, 5.5], [-4.003, 1.808, 5.752], [-10.989, 1.808, 5.752], [-5.955, 3.285, 5.753], [-6.476, -1.809, 5.753], [-2.392, 1.327, 6.387], [-9.378, 1.327, 6.387], [-8.089, -1.332, 6.388], [-7.568, 3.762, 6.388], [-11.724, -1.608, 6.476], [-4.738, -1.608, 6.476], [-5.741, 1.606, 6.475], [-6.262, -3.488, 6.475], [-8.024, -3.317, 7.044], [-7.503, 1.777, 7.044], [-9.964, -1.778, 7.046], [-2.978, -1.778, 7.046], [-5.24, -0.0, 7.277], [-12.226, -0.0, 7.277], [-4.98, 2.546, 7.971], [-5.5, -2.548, 7.971], [-7.736, -0.761, 8.097], [-7.215, 4.333, 8.097], [-2.744, 0.761, 8.097], [-9.729, 0.761, 8.097], [-5.553, 4.073, 8.82], [-6.073, -1.021, 8.82], [-4.406, 1.021, 8.821], [-11.392, 1.021, 8.821], [-8.446, -4.03, 8.76], [-7.925, 1.064, 8.76], [-9.541, -1.064, 8.76], [-2.555, -1.064, 8.76], [-6.23, 0.78, 9.521], [-6.75, -4.314, 9.521], [-11.235, -0.78, 9.521], [-4.249, -0.78, 9.521], [-8.993, -2.547, 9.713], [-8.472, 2.547, 9.713], [-1.746, 0.0, 10.285], [-8.732, 0.0, 10.27], [-3.992, 1.758, 10.484], [-10.968, 1.779, 10.461], [-5.966, 3.337, 10.484], [-6.497, -1.778, 10.461], [-2.319, 1.477, 11.225], [-9.28, 1.51, 11.166], [-8.185, -1.51, 11.166], [-7.639, 3.618, 11.225], [-11.677, -1.504, 11.196], [-4.686, -1.504, 11.163], [-5.788, 1.505, 11.196], [-6.314, -3.588, 11.162], [-7.992, -3.344, 11.877], [-7.484, 1.811, 11.89], [-9.98, -1.809, 11.89], [-3.007, -1.748, 11.877], [-5.289, -0.016, 12.029], [-12.176, 0.017, 12.028], [-4.978, 2.548, 12.711], [-5.499, -2.546, 12.695], [-7.789, -0.804, 12.874], [-7.244, 4.305, 12.969], [-2.714, 0.792, 12.969], [-9.675, 0.806, 12.873], [-5.484, 3.95, 13.828], [-6.034, -0.933, 13.471], [-4.474, 1.147, 13.828], [-11.43, 0.935, 13.47], [-8.315, -4.037, 13.529], [-7.964, 1.223, 13.541], [-9.5, -1.221, 13.541], [-2.683, -1.054, 13.529], [-6.379, 0.744, 14.232], [-6.665, -4.406, 14.224], [-11.083, -0.74, 14.233], [-4.333, -0.686, 14.225], [-8.81, -2.597, 14.478], [-8.652, 2.6, 14.477], [-15.514, 1.197, 16.18], [-13.014, 0.296, 16.244], [-10.458, -0.612, 16.203], [-14.399, 3.457, 16.137], [-18.41, -0.278, 16.244], [-15.916, -1.181, 16.18], [-13.595, -2.094, 16.154], [-17.836, 2.112, 16.151], [-11.961, 2.556, 16.31], [-17.029, -3.442, 16.138], [-20.968, 0.628, 16.204], [-16.122, 2.826, 17.946], [-13.688, 1.884, 17.967], [-11.172, 0.942, 17.942], [-8.728, 0.008, 17.881], [-19.362, 1.376, 17.968], [-16.92, 0.472, 17.973], [-14.508, -0.453, 17.972], [-12.065, -1.358, 17.968], [-20.254, -0.924, 17.942], [-17.738, -1.866, 17.968], [-15.306, -2.809, 17.947], [-15.277, 1.167, 19.724], [-12.832, 0.241, 19.724], [-10.386, -0.685, 19.724], [-14.406, 3.483, 19.724], [-18.595, -0.222, 19.724], [-16.149, -1.148, 19.724], [-13.704, -2.074, 19.724], [-17.723, 2.093, 19.724], [-11.96, 2.556, 19.724], [-17.021, -3.464, 19.724], [-21.04, 0.704, 19.724], [-16.064, 2.788, 21.504], [-13.619, 1.862, 21.504], [-11.173, 0.936, 21.504], [-8.727, 0.01, 21.504], [-19.382, 1.399, 21.504], [-16.936, 0.473, 21.504], [-14.49, -0.454, 21.504], [-12.045, -1.38, 21.504], [-20.254, -0.917, 21.504], [-17.808, -1.843, 21.504], [-15.362, -2.769, 21.504]]}, "run_times": ["search of a film's placings with PET-MAD (124 atoms): 78 s on 16 vCPUs (Intel Xeon).", "r²SCAN+rVV10 relaxation of a slab, 5 runs (44 to 124 atoms): 29 to 638 s each on 16 vCPUs (AMD EPYC, Intel Xeon).", "r²SCAN+rVV10 levels of a slab (124 atoms): 78 s on 16 vCPUs (AMD EPYC)."]}